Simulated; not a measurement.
{"formula": "Ag5Co2F12", "space_group": "C2/m", "property": "altermagnetism and spin splitting", "method": {"name": "r²SCAN+U (U = 2.3 eV on Co)", "program": "dft", "known_error": "Its classing of a given order agreed with a second analysis for all 137 antiferromagnets in our tests, so it is as sure as the calculated order and structure."}, "notes": ["The remaining notes are on the crystal's structure and ground state.", "r²SCAN+U can choose the wrong magnetic order, or give one to a crystal that really has none."], "caution": "The crystal's structure or ground state is in some doubt; see the notes after the results.", "structure": {"cell": {"a": 12.495, "b": 6.1, "c": 7.482, "beta": 108.69}, "sites": [["Ag", "2a", 0, 0, 0], ["Ag", "4i", 0.2948, 0, 0.106], ["Ag", "4i", 0.3007, 0, 0.6908], ["Co", "4h", 0, 0.2487, 0.5], ["F", "4i", -0.0063, 0, 0.3292], ["F", "4i", 0.5037, 0, 0.6759], ["F", "8j", 0.1345, 0.2344, 0.0663], ["F", "8j", 0.1549, 0.2637, 0.5726]], "relaxed_in": "r²SCAN+U (U = 2.3 eV on Co)", "starting_structure": "a calculated one from the Alexandria database"}, "values": {"is_altermagnet": false, "largest_spin_moment_within_a_sphere_μB": 3.02}, "ground_state": {"method": "r²SCAN+U", "program": "dft", "energy_above_hull_meV_per_atom": 21, "magnetic_order": "antiferromagnetic"}, "notes_on_the_results": {"notes": ["In the calculated order, spins are parallel out to 6.10 Å, and opposed in all of the Co–Co pairs at 6.25 Å and in all of the Ag1–Co pairs at 6.36 Å. An element's sites are numbered as they come in the structure. The real crystal's pattern can be another.", "It isn't an altermagnet, since a translation takes one spin's atoms to the other's, which makes the two spins' bands the same at every k-point. None of the orders that were searched is one.", "The remaining notes are on the crystal's structure and ground state.", "The crystal has moments on Ag, which has no U, and in our tests on such compounds so narrow a gap in r²SCAN+U was typically a seventh of HSE06's."]}}